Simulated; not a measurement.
{"formula": "C8H14CoO12", "space_group": "P-1", "property": "Bader charges", "method": {"name": "r²SCAN+U+rVV10 (U = 2.3 eV on Co), with Bader's analysis of the density", "program": "our DFT code", "known_error": "In our tests on over 100 crystals, our DFT code's and VASP's mean charges of an element differed by 0.01 e in the median, and by about 0.3 e at most, in perchlorates, where our DFT code's match a calculation with all the electrons."}, "notes": ["Sites are numbered by element in the order of the structure's list, and are given only where an element's atoms differ by 0.05 e or more.", "A Bader charge is not an oxidation state: in a salt it's usually smaller, and in an alloy it also counts how the atoms share the space.", "Our own script averages the atoms' charges, and gives any maximum of the density on a bond between two like atoms of a non-metal or metalloid to those atoms.", "The remaining notes are on the crystal's structure and ground state.", "In our tests on oxides, the gap in r²SCAN with a U missed measured ones by 0.5 eV on average, and was about as often too wide as too narrow.", "r²SCAN+U+rVV10 can choose the wrong magnetic order, or give one to a crystal that really has none."], "caution": "The crystal's structure or ground state is in some doubt; see the notes after the results.", "structure": {"cell": {"a": 5.053, "b": 7.164, "c": 9.045, "alpha": 107.29, "beta": 106.59, "gamma": 90.17}, "sites": [["Co", "1a", 0, 0, 0], ["H", "2i", 0.2069, 0.7484, 0.2969], ["H", "2i", 0.2127, 0.3475, 0.013], ["H", "2i", 0.2887, 0.3867, 0.5394], ["H", "2i", 0.3382, 0.7353, 0.0303], ["H", "2i", 0.3216, 0.3247, 0.1881], ["H", "2i", 0.3542, 0.9151, 0.5763], ["H", "2i", 0.5182, 0.9321, 0.1379], ["C", "2i", 0.0223, 0.8256, 0.654], ["C", "2i", 0.0774, 0.7252, 0.3683], ["C", "2i", 0.1596, 0.8221, 0.528], ["C", "2i", 0.1696, 0.4151, 0.7328], ["O", "2i", 0.1429, 0.9391, 0.7947], ["O", "2i", 0.2018, 0.486, 0.8799], ["O", "2i", 0.2031, 0.2786, 0.3808], ["O", "2i", 0.2536, 0.2526, 0.0732], ["O", "2i", 0.3369, 0.86, 0.1123], ["O", "2i", 0.3456, 0.465, 0.6671]], "relaxed_in": "r²SCAN+U+rVV10 (U = 2.3 eV on Co)", "starting_structure": "a measured one from the Crystallography Open Database"}, "values": {"mean_charges_e": {"Co": 1.49, "H": 0.49, "C": 0.83, "O": -1.25}, "charges_of_unlike_sites_e": {"H1": 0.13, "H2": 0.65, "H3": 0.66, "H4": 0.63, "H5": 0.64, "H6": 0.09, "H7": 0.64, "C1": 1.71, "C2": -0.04, "C3": -0.04, "C4": 1.68}, "mean_basin_volumes_Å3": {"Co": 9.3, "H": 2.9, "C": 7.8, "O": 15.5}}, "ground_state": {"method": "r²SCAN+U+rVV10", "program": "our DFT code", "energy_above_hull_meV_per_atom": 120, "magnetic_order": "ferromagnetic", "kind_of_order_is_decided_in_this_method": false}, "notes_on_the_results": {"notes": ["The remaining notes are on the crystal's structure and ground state.", "Its volume ends 7% smaller than in the measured structure from which it began. The calculation leaves out thermal and zero-point expansion.", "The magnetic order is undecided, since the lowest states are too close to rank with confidence."]}, "run_times": {"this_property": ["Our DFT code, r²SCAN+U+rVV10 single point with Bader charges (35 atoms, 160 k-points, spin-polarised): 66 s on 16 vCPUs (AMD EPYC)."]}}